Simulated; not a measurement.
{"material": "amorphous SiO₂/largely crystalline HfO₂ with an oxide layer of 50% Mg and 50% U", "family": "dipole layers between amorphous silica and largely crystalline hafnia", "design": {"dopant": "U", "codopant": "Mg", "share": 50}, "added_cations_1e14_per_cm2": {"Mg": 3.63, "U": 3.63}, "method": "Learned potentials made this structure. NEP89 quenched the two films, and PET-MAD relaxed them, and then, with every mass set to 25 u, melted the middle of the stack at 5000 K, held it at 3200 K for 4.5 ps, cooled it to 1400 K in 9 ps and then to 100 K, and relaxed it. r²SCAN at 500 eV (PAW, Γ point, dipole correction) then relaxed it for up to 12 steps, towards 0.12 eV/Å. Atoms tagged 0 stayed where the potentials put them, and those tagged 2 moved as one body. The undoped stacks' and crystalline oxides' values were calculated beforehand in the DFT code, with the same PAW files. A threshold shift is the vacuum step of a blank, which is the same stack with a layer of HfO₂, less this stack's.", "check_against_measurements": "This method missed its check: for six elements, differences between mean shifts were 0.32 V off, where 0.25 was allowed and predicting no change gives 0.44. That supports a large change's direction, and not its size. The other quantities are unchecked. No measured shift was compared for U.", "limits": "There is no silicon channel, gate metal or fixed charge, and the layer was put at the interface by hand. The potentials have no explicit long-range electrostatics. PET-MAD's energies favour large dipoles more than r²SCAN's do, so it probably exaggerates differences between layers. The slab's free faces can set its gap. The melt's height is fixed by an assumed volume for each oxide, which the added thickness mostly repeats.", "note": "This is one small glass. Its step scatters from glass to glass by 0.6 to 1.2 V, depending on the layer, so only the mean of many is a prediction. A state's shares are as the DFT code divides it among the atoms, and another division would give other shares.", "zero_of_the_shifts": "The blank only adds HfO₂ to HfO₂, which should shift nothing, yet its vacuum step lies 0.26 ± 0.05 V from that of the stack with no layer, for an unknown cause. So the zero of these shifts is unsure by about that much, and those from the blank were mostly more negative than the measured ones.", "threshold_shift_of_all_cells_V": {"mean": -0.366, "standard_error": 0.068, "cells": 126, "mean_from_the_stack_with_no_layer": -0.092}, "r2SCAN": {"vacuum_step_hafnia_less_silica_eV": -1.344, "slab_gap_eV": 1.146, "highest_filled_state_shares": {"O": 0.95, "Si": 0.04, "Hf": 0.0, "U": 0.01, "Mg": 0.01}, "lowest_empty_state_shares": {"O": 0.09, "Si": 0.0, "Hf": 0.0, "U": 0.91, "Mg": 0.0}, "threshold_shift_V": -0.117, "largest_force_left_eV_per_angstrom": 0.102, "dopants": {"Mg": {"effective_coordination_number": 4.55, "oxygen_bond_angstrom": 2.026, "share_of_its_oxygens_on_Si": 0.53, "share_of_its_oxygens_on_Hf": 0.26}, "U": {"effective_coordination_number": 4.73, "oxygen_bond_angstrom": 2.038, "share_of_its_oxygens_on_Si": 0.33, "share_of_its_oxygens_on_Hf": 0.28}}, "Si_O_Si_bridges": 42, "oxygens_on_one_Si": 12, "O_O_bonds": 0}, "structure_from_the_learned_potentials": {"cell_angstrom": [10.5, 10.5, 29.0], "elements": "O Si O O O O O O O O O O O Si Si Si O O Si Si O O O O Si Si O Si Si O Si O Si O O O O Si O Si Si O O O Si O O O O O Si O O O O O O O Si O Si O Si O O Si Si Si Si O O O Hf O O Hf Hf O O O O O O O O O O O O Hf O O O Hf O Hf O O O O O O Hf O Hf O O Hf Hf Hf O O Hf O O O Hf Hf O O O O Hf O Hf Hf O Hf O Hf O Hf O O Hf Hf O O O Hf O O O Hf U O O O O O O Mg O O O O O O U O O Mg Mg O U O Mg U", "tags": "011001110001000011001101111100011001001110000010100101100001111000110011111211222221112122211112112122211122112122221122112121221122211222111212111111111111111111111111", "positions_angstrom": [[9.02, 7.674, 6.013], [8.666, 7.941, 12.17], [5.911, 3.059, 14.335], [6.569, 7.898, 8.622], [5.704, 0.952, 7.664], [4.605, 9.105, 11.249], [3.666, 6.992, 16.264], [2.846, 1.697, 9.668], [7.184, 9.766, 6.075], [5.627, 4.313, 5.446], [6.888, 3.154, 7.331], [7.577, 4.394, 11.678], [9.786, 10.264, 5.972], [10.114, 6.482, 6.351], [3.222, 9.884, 6.293], [6.782, 3.162, 5.703], [10.213, 7.481, 12.53], [0.803, 6.29, 10.532], [4.653, 4.762, 6.712], [9.652, 3.538, 5.987], [5.861, 6.074, 10.422], [3.1, 7.295, 10.725], [3.261, 10.345, 7.845], [5.396, 2.754, 9.702], [7.119, 3.469, 15.337], [2.246, 6.303, 9.731], [2.124, 9.735, 10.06], [0.611, 6.137, 12.131], [9.175, 4.836, 8.609], [6.327, 1.685, 5.212], [5.993, 0.391, 6.14], [4.853, 1.083, 11.39], [2.981, 8.865, 11.202], [0.166, 2.249, 5.846], [3.303, 5.57, 6.288], [10.064, 4.946, 12.45], [5.41, 5.811, 7.678], [2.508, 6.942, 6.705], [6.8, 10.08, 10.135], [7.616, 10.211, 13.973], [7.664, 8.92, 9.35], [2.224, 7.022, 8.297], [3.272, 8.268, 6.212], [9.987, 6.098, 7.943], [8.67, 9.215, 6.503], [1.891, 0.118, 5.671], [8.573, 8.328, 10.593], [4.352, 3.371, 7.549], [3.441, 1.215, 13.843], [10.084, 5.055, 5.54], [0.534, 0.724, 6.375], [9.645, 4.188, 9.993], [1.067, 7.062, 5.993], [2.252, 8.991, 12.587], [7.162, 2.304, 16.436], [8.748, 9.251, 8.125], [8.274, 3.358, 5.131], [9.363, 3.619, 7.57], [5.638, 2.512, 8.137], [6.47, 10.224, 12.833], [5.717, 10.246, 11.384], [7.518, 6.866, 12.45], [9.136, 3.999, 11.506], [4.597, 10.316, 5.572], [0.81, 0.624, 8.004], [6.348, 6.304, 8.878], [4.083, 2.268, 10.605], [6.55, 5.656, 11.886], [2.168, 0.381, 8.894], [7.698, 5.417, 8.873], [9.497, 2.521, 12.035], [2.985, 4.926, 9.849], [0.124, 7.55, 18.613], [1.096, 8.098, 15.323], [7.219, 8.763, 20.268], [1.95, 0.724, 23.436], [1.99, 10.213, 19.742], [1.836, 8.797, 18.251], [3.699, 7.122, 23.868], [3.699, 9.929, 23.808], [7.198, 9.931, 23.816], [7.201, 1.873, 23.867], [3.7, 4.68, 23.814], [7.234, 0.711, 19.604], [5.285, 1.131, 18.043], [6.963, 4.946, 16.013], [8.94, 4.726, 21.86], [3.691, 3.279, 11.832], [8.948, 7.448, 22.052], [8.949, 0.726, 23.439], [5.448, 9.974, 21.855], [6.039, 9.222, 18.041], [0.141, 6.065, 19.946], [5.442, 10.301, 19.7], [0.208, 8.796, 20.228], [1.95, 5.974, 23.441], [7.214, 6.106, 19.919], [5.46, 6.599, 18.154], [8.939, 9.975, 21.854], [0.717, 0.373, 14.134], [7.198, 4.682, 23.822], [5.449, 4.726, 21.859], [5.451, 0.725, 23.44], [1.88, 3.508, 18.259], [5.468, 4.924, 19.706], [3.668, 0.884, 19.947], [3.699, 1.87, 23.866], [0.2, 3.311, 22.34], [0.144, 2.278, 18.383], [1.865, 4.87, 19.713], [1.947, 4.722, 21.858], [9.346, 3.781, 17.993], [3.702, 8.56, 22.337], [1.95, 2.196, 22.049], [5.45, 7.447, 22.055], [1.947, 9.971, 21.853], [3.531, 7.477, 18.401], [8.855, 4.81, 19.688], [0.197, 9.93, 23.806], [0.2, 7.122, 23.866], [9.099, 0.924, 17.954], [3.665, 4.695, 15.096], [0.2, 8.559, 22.336], [8.978, 8.83, 18.289], [7.2, 3.316, 22.343], [8.996, 10.265, 19.74], [7.201, 7.124, 23.869], [3.7, 3.311, 22.34], [0.138, 3.517, 20.197], [7.139, 0.586, 17.278], [0.201, 1.871, 23.865], [8.948, 5.976, 23.444], [5.452, 2.198, 22.054], [7.15, 3.665, 20.175], [7.252, 7.633, 18.603], [5.451, 5.975, 23.444], [8.95, 2.199, 22.052], [0.198, 4.68, 23.811], [3.79, 8.807, 20.008], [3.724, 2.391, 18.383], [3.564, 6.08, 19.813], [1.95, 7.445, 22.051], [3.71, 3.565, 20.2], [7.199, 8.565, 22.34], [1.959, 6.331, 15.458], [3.367, 2.222, 16.21], [8.915, 6.371, 17.977], [7.198, 10.012, 15.506], [8.694, 3.64, 14.815], [0.54, 1.816, 16.193], [4.903, 4.023, 17.983], [8.994, 5.009, 16.463], [8.532, 1.081, 14.03], [2.001, 0.966, 18.069], [5.285, 5.407, 12.794], [1.77, 6.314, 17.949], [8.691, 9.122, 13.317], [1.382, 3.082, 13.969], [10.163, 2.229, 14.027], [3.384, 9.831, 16.0], [0.249, 0.856, 19.916], [0.648, 8.994, 13.554], [3.776, 5.349, 11.591], [1.916, 6.011, 13.075], [3.793, 2.986, 14.13], [0.294, 5.445, 15.588], [5.128, 5.389, 16.517], [2.05, 0.513, 15.921]]}, "structure_after_r2SCAN": {"cell_angstrom": [10.5, 10.5, 29.0], "elements": "O Si O O O O O O O O O O O Si Si Si O O Si Si O O O O Si Si O Si Si O Si O Si O O O O Si O Si Si O O O Si O O O O O Si O O O O O O O Si O Si O Si O O Si Si Si Si O O O Hf O O Hf Hf O O O O O O O O O O O O Hf O O O Hf O Hf O O O O O O Hf O Hf O O Hf Hf Hf O O Hf O O O Hf Hf O O O O Hf O Hf Hf O Hf O Hf O Hf O O Hf Hf O O O Hf O O O Hf U O O O O O O Mg O O O O O O U O O Mg Mg O U O Mg U", "tags": "011001110001000011001101111100011001001110000010100101100001111000110011111211222221112122211112112122211122112122221122112121221122211222111212111111111111111111111111", "positions_angstrom": [[9.02, 7.674, 6.013], [8.657, 7.78, 12.058], [5.745, 2.844, 14.096], [6.569, 7.898, 8.622], [5.704, 0.952, 7.664], [4.545, 9.119, 11.016], [3.594, 6.883, 15.866], [2.879, 1.655, 9.681], [7.184, 9.766, 6.075], [5.627, 4.313, 5.446], [6.888, 3.154, 7.331], [7.495, 4.273, 11.63], [9.786, 10.264, 5.972], [10.114, 6.482, 6.351], [3.222, 9.884, 6.293], [6.782, 3.162, 5.703], [10.202, 7.285, 12.334], [0.811, 6.04, 10.405], [4.653, 4.762, 6.712], [9.652, 3.538, 5.987], [5.839, 6.054, 10.416], [3.028, 7.236, 10.716], [3.261, 10.345, 7.845], [5.422, 2.739, 9.706], [6.998, 3.251, 15.054], [2.276, 6.214, 9.672], [2.05, 9.711, 10.032], [0.568, 5.912, 11.989], [9.175, 4.836, 8.609], [6.327, 1.685, 5.212], [5.993, 0.391, 6.14], [4.922, 1.08, 11.422], [2.941, 8.826, 11.122], [0.166, 2.249, 5.846], [3.303, 5.57, 6.288], [10.017, 4.754, 12.393], [5.41, 5.811, 7.678], [2.508, 6.942, 6.705], [6.823, 10.096, 10.072], [7.592, 9.974, 13.822], [7.66, 8.914, 9.309], [2.224, 7.022, 8.297], [3.272, 8.268, 6.212], [9.987, 6.098, 7.943], [8.67, 9.215, 6.503], [1.891, 0.118, 5.671], [8.526, 8.229, 10.522], [4.352, 3.371, 7.549], [3.195, 0.945, 13.622], [10.084, 5.055, 5.54], [0.534, 0.724, 6.375], [9.59, 4.111, 9.965], [1.067, 7.062, 5.993], [2.28, 8.927, 12.546], [7.066, 2.081, 16.135], [8.748, 9.251, 8.125], [8.274, 3.358, 5.131], [9.363, 3.619, 7.57], [5.638, 2.512, 8.137], [6.436, 9.939, 12.706], [5.701, 10.187, 11.278], [7.533, 6.724, 12.428], [9.042, 3.856, 11.44], [4.597, 10.316, 5.572], [0.81, 0.624, 8.004], [6.348, 6.304, 8.878], [4.125, 2.22, 10.58], [6.516, 5.566, 11.858], [2.168, 0.381, 8.894], [7.698, 5.417, 8.873], [9.374, 2.339, 11.879], [3.106, 4.893, 9.781], [0.007, 7.323, 18.191], [1.101, 8.092, 15.107], [7.123, 8.494, 19.873], [1.834, 0.447, 23.034], [1.86, 9.963, 19.363], [1.749, 8.566, 17.859], [3.583, 6.846, 23.466], [3.582, 9.653, 23.406], [7.081, 9.655, 23.414], [7.084, 1.596, 23.464], [3.583, 4.404, 23.411], [7.111, 0.424, 19.214], [5.157, 0.896, 17.705], [6.861, 4.738, 15.692], [8.823, 4.45, 21.458], [3.659, 3.232, 11.782], [8.832, 7.172, 21.65], [8.832, 0.45, 23.036], [5.332, 9.698, 21.452], [5.806, 8.927, 17.711], [0.055, 5.823, 19.499], [5.29, 10.052, 19.345], [0.082, 8.539, 19.811], [1.833, 5.698, 23.038], [7.107, 5.851, 19.505], [5.344, 6.323, 17.77], [8.822, 9.699, 21.452], [0.606, 0.185, 13.829], [7.081, 4.406, 23.42], [5.332, 4.45, 21.457], [5.334, 0.448, 23.038], [1.776, 3.274, 17.869], [5.376, 4.649, 19.306], [3.518, 0.637, 19.59], [3.583, 1.594, 23.464], [0.084, 3.034, 21.938], [0.039, 2.038, 18.004], [1.762, 4.628, 19.327], [1.831, 4.446, 21.456], [9.273, 3.564, 17.574], [3.585, 8.284, 21.935], [1.834, 1.919, 21.646], [5.333, 7.171, 21.653], [1.83, 9.694, 21.451], [3.489, 7.272, 18.06], [8.746, 4.557, 19.283], [0.081, 9.654, 23.404], [0.084, 6.846, 23.464], [8.988, 0.714, 17.619], [3.443, 4.49, 14.932], [0.084, 8.283, 21.934], [8.85, 8.611, 17.88], [7.083, 3.039, 21.941], [8.902, 10.01, 19.365], [7.084, 6.848, 23.466], [3.584, 3.035, 21.938], [0.018, 3.268, 19.794], [7.02, 0.378, 16.998], [0.085, 1.595, 23.463], [8.832, 5.7, 23.041], [5.335, 1.922, 21.652], [7.048, 3.402, 19.747], [7.128, 7.39, 18.217], [5.334, 5.699, 23.042], [8.833, 1.923, 21.65], [0.082, 4.404, 23.409], [3.667, 8.557, 19.656], [3.601, 2.143, 18.038], [3.448, 5.839, 19.422], [1.833, 7.168, 21.648], [3.603, 3.315, 19.805], [7.083, 8.288, 21.938], [1.898, 6.195, 15.212], [3.23, 1.958, 15.867], [8.805, 6.151, 17.591], [7.152, 9.695, 15.321], [8.584, 3.435, 14.525], [0.412, 1.539, 15.84], [4.793, 3.755, 17.588], [8.884, 4.842, 16.089], [8.422, 0.883, 13.873], [1.88, 0.7, 17.664], [5.267, 5.358, 12.793], [1.718, 6.099, 17.506], [8.743, 8.954, 13.196], [1.297, 2.911, 13.703], [10.073, 2.022, 13.841], [3.466, 9.67, 15.797], [0.153, 0.61, 19.545], [0.562, 8.801, 13.3], [3.776, 5.351, 11.573], [1.893, 5.855, 12.915], [3.625, 2.737, 13.941], [0.166, 5.46, 15.242], [5.023, 5.16, 16.14], [1.979, 0.119, 15.557]]}, "run_times": ["melt and quench of 2 cells with the learned potential PET-MAD, 64 runs (168 atoms): 2,465 to 4,937 s each on 4 vCPUs (AMD EPYC, Intel Xeon).", "r²SCAN relaxation, 128 runs (168 atoms): 427 to 2,432 s each on 16 vCPUs (AMD EPYC, Intel Xeon).", "HSE06 single point, 4 runs (168 atoms): 837 to 1,033 s each on 16 vCPUs (AMD EPYC)."]}